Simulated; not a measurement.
{"formula": "TiFeSi", "space_group": "Amm2", "property": "magnetic moments under pressure", "method": {"name": "r²SCAN, from cells of slightly less and more volume with the shape and atoms relaxed, at 0 K", "program": "dft", "known_error": "In our tests of r²SCAN on three strongly magnetic metals, the net moment's fall with pressure was within 12% of the measured one in two of them, but three times too small in YFe₂, and in 29 crystals whose d ln m/d ln V was 1 or more, another meta-GGA found no magnetic order in half, and typically differed by a factor of two in the rest."}, "notes": ["The remaining notes are on the crystal's structure and ground state.", "A non-collinear magnetic order, of which none was calculated, may be lower.", "r²SCAN can give a metal moments that are too large, or that the real one lacks, and can choose the wrong order."], "caution": "The crystal's structure or ground state is in some doubt; see the notes after the results.", "structure": {"cell": {"a": 3.334, "b": 11.167, "c": 6.374}, "sites": [["Ti", "2a", 0, 0, 0], ["Ti", "4d", 0, 0.2038, 0.3875], ["Fe", "2b", 0.5, 0, 0.3347], ["Fe", "4e", 0.5, 0.1276, 0.7146], ["Si", "2a", 0, 0, 0.5903], ["Si", "4e", 0.5, 0.1663, 0.0894]], "relaxed_in": "r²SCAN", "starting_structure": "a measured one from the Crystallography Open Database"}, "values": {"log_moment_slope_with_log_volume": 2.14, "hydrostatic_bulk_modulus_GPa": 157}, "ground_state": {"method": "r²SCAN", "program": "dft", "energy_above_hull_meV_per_atom": 0, "magnetic_order": "antiferromagnetic"}, "notes_on_the_results": {"notes": ["With 2% less and more volume (steps of 0.02 in ln V), and the shape and atoms relaxed, in the same magnetic order, the pressure changes by +3.29 and −3.00 GPa, which is a bulk modulus of 157 GPa. Each 1% of volume changes a by 0.44%, b by 0.27% and c by 0.29%.", "The integral of the spin density's size, which is 0.79 μB per atom, changes by −4.28% when squeezed and by +4.29% when stretched, so d ln m/d ln V is 2.14.", "The remaining notes are on the crystal's structure and ground state.", "The crystal's structure is within 0.1 Å of space group P-62m.", "The crystal's relaxation began in space group Ima2 with 18 atoms in the primitive cell, and ended within 0.03 Å of the higher symmetry of space group Amm2.", "Learned potentials relaxed some other structures of this formula and put them higher, and DFT didn't calculate them, so one may still be lower."]}, "run_times": {"this_property": ["r²SCAN relaxation in a fixed cell, 6 runs (36 atoms, 192 k-points, spin-polarised): from 2.7 min (2 steps) to 4.8 min (4 steps) on 16 vCPUs (AMD EPYC), summing to 22 min."]}}